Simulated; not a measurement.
{"formula": "W3Mo13", "space_group": "Amm2", "property": "relaxed structure and formation energy", "method": {"name": "r²SCAN", "program": "dft", "known_error": "On alloys and other crystals with few anions or none in our tests, it missed measured formation enthalpies by 0.05 eV per atom and volumes by 1.5% on average. Its competing phases and elements may have used any of our builds. Put on one zero, their energies agreed within 0.13 meV per atom in nine of ten, but about one magnetic run in fifty ended in another state."}, "notes": ["A learned potential took the relaxation's first steps, and DFT finished it. No distortion of lower symmetry was looked for, except any that an order of spins or orbitals brings, so the crystal may be unstable against one.", "The values with spin–orbit coupling rest on a further run, with no atom moved. All the others leave it out.", "The hull is built from a list of measured and predicted phases of these elements, in the same method. Most of those were relaxed by a learned potential and then loosely by DFT, which in a few left the potential's cell as it was.", "In our tests the cohesive energies of 22 transition metals missed by 0.4 eV per atom on average, and a compound carries its elements' errors in proportion.", "The states at the Fermi level are averaged over about 0.1 eV.", "A label such as W1 counts that element's sites, in the structure's order.", "The formation energy is relative to bcc W and bcc Mo.", "Our list of phases has no other structure of this formula, so none was compared."], "structure": {"cell": {"a": 8.923, "b": 8.924, "c": 6.304}, "sites": [["W", "2a", 0, 0, 0], ["W", "4c", 0.2502, 0, 0.2509], ["Mo", "2a", 0, 0, 0.5007], ["Mo", "2b", 0.5, 0, 0.0002], ["Mo", "2b", 0.5, 0, 0.5008], ["Mo", "4c", 0.2501, 0, 0.7505], ["Mo", "4d", 0, 0.2494, 0.2506], ["Mo", "4e", 0.5, 0.2494, 0.2506], ["Mo", "8f", 0.2501, 0.2497, 0.0006]], "relaxed_in": "r²SCAN", "before_relaxation": {"source": "a calculated one from the Alexandria database", "space_group": "Amm2", "cell": {"a": 8.979, "b": 8.941, "c": 6.339}, "sites": [["W", "2a", 0, 0, 0], ["W", "4c", 0.2502, 0, 0.2509], ["Mo", "2a", 0, 0, 0.5007], ["Mo", "2b", 0.5, 0, 0.0002], ["Mo", "2b", 0.5, 0, 0.5008], ["Mo", "4c", 0.25, 0, 0.7505], ["Mo", "4d", 0, 0.2494, 0.2505], ["Mo", "4e", 0.5, 0.2495, 0.2505], ["Mo", "8f", 0.2502, 0.2497, 0.0005]]}}, "values": {"formation_energy_eV_per_atom": 0.001, "energy_above_hull_meV_per_atom": 3, "cohesive_energy_eV_per_atom": 6.07, "band_gap_eV": 0.0, "states_at_fermi_level_per_eV_per_atom": 0.5, "unenhanced_sommerfeld_coefficient_mJ_per_K2_per_mol_of_atoms": 1.19, "density_g_per_cm3": 11.9, "volume_Å3_per_atom": 15.69, "magnetic_order": "none", "formation_energy_with_spin_orbit_eV_per_atom": 0.005, "band_gap_with_spin_orbit_eV": 0.0, "states_at_fermi_level_with_spin_orbit_per_eV_per_atom": 0.5, "dimensions_of_bonding": 3, "is_polar": true, "nearest_neighbours_Å": {"Mo–Mo": 2.73, "W–Mo": 2.73}, "neighbours": {"W1": "12 Mo (6 at 2.73, 5 at 3.15 and 1 at 3.16 Å) and 2 W at 2.74 Å", "W2": "13 Mo (7 at 2.73 and 6 at 3.15 Å) and 1 W at 2.74 Å", "Mo1 and Mo5": "10 Mo (6 at 2.73 to 2.74 and 4 at 3.15 to 3.16 Å) and 4 W (2 at 2.73 and 2 at 3.15 to 3.16 Å)", "Mo2 and Mo3": "12 Mo (6 at 2.73 and 6 at 3.15 to 3.16 Å) and 2 W at 2.73 Å", "Mo4": "11 Mo (7 at 2.73 and 4 at 3.16 Å) and 3 W (1 at 2.73 and 2 at 3.15 Å)", "Mo6": "12 Mo (8 at 2.73, 2 at 3.15 and 2 at 3.16 Å) and 2 W at 3.15 Å", "Mo7": "11 Mo (6 at 2.73, 3 at 3.15 and 2 at 3.16 Å) and 3 W (2 at 2.73 and 1 at 3.15 Å)"}, "lowest_mixture_of_other_formulas": [{"formula": "Mo", "share_of_atoms": 0.625}, {"formula": "WMo", "space_group": "Pm-3m", "share_of_atoms": 0.375, "formation_energy_eV_per_atom": -0.008, "structure_is_from": "OQMD"}], "energy_above_that_mixture_meV_per_atom": 3}, "notes_on_the_results": {"notes": ["The relaxed crystal is itself among the listed phases, one from Alexandria.", "No lower state came from starting with parallel spins."]}, "run_times": {"relaxation_and_ground_state": ["The learned potential PET-MAD, first guess at the structure, which DFT may not use (16 atoms): 11 s on 4 vCPUs (Intel Xeon).", "r²SCAN single point, 2 runs (16 atoms): 47 s (144 k-points, light settings) and 52 s (48 k-points, spin-polarised) on 4 vCPUs (Intel Xeon).", "r²SCAN single point, 3 runs (16 atoms): from 13 s to 27 s (both of those: 144 k-points, spin-polarised, light settings) on 16 vCPUs, summing to 54 s.", "r²SCAN relaxation, 2 runs (16 atoms): 21 s (144 k-points, 5 steps) and 33 s (360 k-points, 4 steps) on 16 vCPUs (Intel Xeon).", "r²SCAN single point with band energies (16 atoms, 245 k-points, bands at 154 k-points): 81 s on 16 vCPUs (Intel Xeon).", "r²SCAN single point with density of states (16 atoms, 108 k-points, 864-point k-mesh for the density of states): 20 s on 16 vCPUs (Intel Xeon).", "r²SCAN+SOC single point with density of states (16 atoms, 108 k-points, 864-point k-mesh for the density of states): 2.4 min on 16 vCPUs (Intel Xeon).", "Together these used 1.7 vCPU-hours."]}}